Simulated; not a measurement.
{"formula": "MnFe3Si8", "space_group": "P4/mmm", "property": "orbital make-up of the electronic states", "method": {"name": "r²SCAN, with Löwdin's projections of the states", "program": "our DFT code", "known_error": "In our tests on 61 crystals, our DFT code and VASP agreed within 0.05 eV on a centre and 1 point on a share nine times in ten, but another choice of orbitals often changes a share by 10 to 60% of itself, and typically moves a centre by 0.1 eV, or by 0.3 for an early metal's d and 0.7 for a metal's p."}, "notes": ["Our DFT code projects the states on free atoms' orbitals, made orthogonal by Löwdin's method, and our own script averages over energy, so counts and shares are approximate.", "A shell's centre is the mean energy of the middle 80% of its filled states, over all its element's atoms, and its marks are the means around their 10% and 90% points. Its count includes its share of the bonds, so a formally empty shell has one too.", "Energies are from the Fermi level, and states are counted down to −12 eV, or −17 for Si 3p. A shell may have gaps between its marks, so its centre is a mean and needn't be a level. Weight in a distant band can pull a mark far out, and the centre too.", "Densities of states are of both spins, and are converged to about 5%, except beside narrow peaks and in dips. Those at the Fermi level are averaged over about 0.1 eV, so beside a steep edge they take in its tail.", "The rest of the states lies in shells that aren't named, such as most elements' outer s, or in no orbital, as between the atoms. Most metals' empty p shells aren't projected on, so their neighbours' counts and shares take in part of that weight.", "The remaining notes are on the crystal's structure and ground state.", "r²SCAN puts the magnetic metals Cr, Fe and Co too low in energy beside many of their compounds, so one that has been made can seem unstable, most of all where that element is among its competing phases.", "r²SCAN can give a metal moments that are too large, or that the real one lacks, and can choose the wrong order."], "caution": "The crystal's structure or ground state is in some doubt; see the notes after the results.", "structure": {"cell": {"a": 2.699, "c": 20.408}, "sites": [["Mn", "1a", 0, 0, 0], ["Fe", "1b", 0, 0, 0.5], ["Fe", "2g", 0, 0, 0.2508], ["Si", "2h", 0.5, 0.5, 0.0681], ["Si", "2h", 0.5, 0.5, 0.1831], ["Si", "2h", 0.5, 0.5, 0.318], ["Si", "2h", 0.5, 0.5, 0.4326]], "relaxed_in": "r²SCAN", "starting_structure": "a calculated one from the Materials Project"}, "values": {"filled_shells": {"Mn 3d": {"electrons_per_atom": 6.3, "centre_eV": -2.39, "lower_mark_eV": -5.8, "upper_mark_eV": -0.8}, "Fe 3d": {"electrons_per_atom": 7.2, "centre_eV": -2.66, "lower_mark_eV": -5.7, "upper_mark_eV": -1.1}, "Si 3p": {"electrons_per_atom": 2.8, "centre_eV": -5.25, "lower_mark_eV": -10.3, "upper_mark_eV": -2.0}}, "states_at_the_fermi_level_per_eV_per_atom": 0.33, "mean_states_per_eV_per_atom_in_ranges_from_the_fermi_level": {"−1.5 to 0 eV": 0.49, "−0.3 to 0 eV": 0.22, "0 to 0.3 eV": 0.52, "0 to 1.5 eV": 0.41}, "shares_at_the_fermi_level_percent": {"Fe 3d": 44, "Mn 3d": 30, "Si 3p": 20, "the rest": 5}, "states_at_the_fermi_level_per_eV_per_atom_of_its_element": {"Mn 3d": 1.22, "Fe 3d": 0.6, "Si 3p": 0.099}}, "ground_state": {"method": "r²SCAN", "program": "our DFT code", "energy_above_hull_meV_per_atom": 67, "magnetic_order": "ferromagnetic", "kind_of_order_is_decided_in_this_method": false}, "notes_on_the_results": {"notes": ["Within 1.5 eV of the Fermi level the density of states, per eV and atom and averaged over about 0.1 eV, is highest (1.00) at −1.30 eV. Within 1.5 eV of the Fermi level it is lowest (0.19) at −0.35 eV.", "The remaining notes are on the crystal's structure and ground state.", "The magnetic order is undecided, since the lowest states are too close to rank with confidence."]}, "run_times": {"this_property": ["Our DFT code, r²SCAN single point with density of states (12 atoms, 507 k-points, 2,304-point k-mesh for the density of states, spin-polarised): 41 s on 16 vCPUs (AMD EPYC)."]}}